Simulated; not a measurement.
{"formula": "Mg2CrPt9", "space_group": "P4/mmm", "property": "magnetocrystalline anisotropy and orbital moments", "method": {"name": "r²SCAN with spin–orbit coupling, in the projected form, by second variation, summed by tetrahedra", "program": "dft", "known_error": "On 20 ferromagnetic metals in our tests, given their measured structures and orders, it had the measured easy direction for 16 and the anisotropy constant within a factor of two for 10, but another order can reverse its sign. r²SCAN has no unique form for spins that can tilt. On 60 random magnets with small cells, in the DFT code but with smearing, older PAW data and coarser k-meshes, the spin–orbit part in its multicollinear form, which we trust less, differed from the projected form's by a median of 21%, and had the other sign for 6. In the projected form, second variation came within 10% of self-consistent runs for 56 of the 58 of those that had both."}, "notes": ["These values belong to the calculated collinear order, which may well not be the real one, and another order would have others.", "In the calculated order, spins are opposed in half of the Cr–Cr pairs at 3.93 Å and in all at 5.55 Å. The real crystal's pattern can be another.", "With so heavy an element, second variation can be a third off a self-consistent result.", "The anisotropy is for 0 K, and includes the dipolar energy. We haven't tested the orbital moments against measurements.", "The remaining notes are on the crystal's structure and ground state.", "r²SCAN can give a metal moments that are too large, or that the real one lacks, and can choose the wrong order."], "caution": "The crystal's structure or ground state is in some doubt; see the notes after the results.", "structure": {"cell": {"a": 3.925, "c": 11.714}, "sites": [["Mg", "2g", 0, 0, 0.3341], ["Cr", "1a", 0, 0, 0], ["Pt", "1c", 0.5, 0.5, 0], ["Pt", "2e", 0, 0.5, 0.5], ["Pt", "2h", 0.5, 0.5, 0.3321], ["Pt", "4i", 0, 0.5, 0.1631]], "relaxed_in": "r²SCAN", "starting_structure": "a calculated one from the Alexandria database"}, "values": {"anisotropy_constant_MJ_per_m3": 1.31, "anisotropy_energy_meV_per_magnetic_atom": 1.5, "easy_axis": "b", "direction_is_clear_of_the_k_point_error": true, "orbital_moments_μB": {"spins along b": {"Cr": 0.075}, "spins along a": {"Cr": 0.067}}}, "ground_state": {"method": "r²SCAN", "program": "dft", "energy_above_hull_meV_per_atom": 0, "magnetic_order": "antiferromagnetic"}, "notes_on_the_results": {"notes": ["Spin–orbit coupling is added to the collinear state by second variation. In r²SCAN the spin moments within atomic spheres are Cr ±3.05 μB.", "The easiest direction is b. Spins along a cost 1.48 meV per magnetic atom more, and along c, the hardest, 1.48. The barrier between the first two is K = 1.31 MJ/m³, to within about 0.16 from the k-points and how they are summed. The order has less symmetry than the crystal, and this is for the domain whose spins are reversed by the shortest step along b and kept by that along a.", "In meV per magnetic atom, the energy along a less that along b is made of +1.16 from spin–orbit coupling in second variation with smearing, +0.36 from removing the smearing and −0.04 from the dipolar fields between the atoms (without a sample's shape). Half the change in each element's spin–orbit energy is Mg +0.00, Cr −0.07, Pt +1.00. That splits what two elements cause together equally between them, and would add up to the first part if second order were exact.", "Orbital moments are means over a site's atoms, projected on orthogonalised (Löwdin) atomic orbitals, in second variation, and positive where parallel to the atom's spin.", "The dipolar part is summed over the spin density of the run without spin–orbit coupling. It leaves out each atom's field on itself, taking an atom to be all the points that lie nearest to it.", "In its projected form, r²SCAN sees the spin density only along the direction that is being tested, so a tilt of the spins away from that direction has no exchange field.", "By the DFT code's own check, second variation's spin–orbit part may be off even in sign, through terms of higher order in the coupling or too coarse a k-mesh.", "The finest k-mesh has 4,050 points. The directions' energies are summed on it by tetrahedra, which have no smearing but converge more slowly with the k-mesh. The density, the spin and orbital moments and the elements' shares have a Gaussian smearing of 0.1 eV. The PAW data and the cutoff, of 627 eV, are the defaults of the DFT code.", "The remaining notes are on the crystal's structure and ground state.", "A non-collinear magnetic order, of which none was calculated, is likely to be lower."]}, "run_times": {"this_property": ["r²SCAN single point (24 atoms, 150 k-points, spin-polarised): 41 s on 16 vCPUs (Intel Xeon).", "NumPy and SciPy, dipolar sum over the spin density: 11 s on 16 vCPUs (Intel Xeon).", "r²SCAN single point with force-theorem magnetic anisotropy, continued from the converged state, 2 runs (24 atoms, 150 k-points, spin-polarised): 8.3 min (1,200-point k-mesh for the non-self-consistent bands) and 25 min (4,050-point k-mesh for the non-self-consistent bands) on 16 vCPUs (Intel Xeon).", "Together these used 9.2 vCPU-hours."]}}